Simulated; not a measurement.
{"formula": "YNi6Si6", "space_group": "P-4b2", "property": "surface energy and work function", "of": {"face": "(0 0 1)", "terminations": ["Y, with 2 Si at 0.88 Å beneath it as cut", "2 Si, with 2 Ni at 0.50 Å beneath it as cut"]}, "method": {"name": "r²SCAN on a slab", "program": "dft", "known_error": "In our r²SCAN tests, work functions were 0.2 eV too low on average and up to 0.7 (37 faces of 16 crystals), and five elements' mean surface energies within 21% of measurement; compounds' are untested."}, "notes": ["The slab has no spin, so any moment that Ni would take up at the face is left out.", "The surface stress is rough: in our test on one face of a metal, it went from 0.8 to 1.9 N/m with the mesh and the thickness.", "The cut breaks 20.4 Y–Ni (3.08 to 3.26 Å), 20.4 Y–Si (3.04 to 3.30 Å), 13.6 Ni–Si (2.30 Å) and 13.6 Si–Si (2.59 Å) bonds per nm², for the two new faces together.", "The slab's two sides differ, so its energy and stress are their means, and any pair of numbers is in the order of the terminations.", "The slab is bare and stoichiometric. A learned potential (PET-OMat) chose its cut and starting positions, from which r²SCAN relaxed it, with its middle held. A reconstruction may have been missed, and no other thickness was tried."], "caution": "The crystal's structure or ground state is in some doubt; see the notes after the results.", "structure": {"cell": {"a": 7.674, "c": 11.092}, "sites": [["Y", "2c", 0, 0.5, 0], ["Y", "2d", 0, 0.5, 0.5], ["Ni", "8i", 0.0571, 0.3107, 0.249], ["Ni", "8i", 0.1246, 0.8647, 0.9266], ["Ni", "8i", 0.158, 0.1773, 0.6237], ["Si", "8i", 0.0694, 0.7119, 0.7491], ["Si", "8i", 0.1093, 0.1372, 0.4209], ["Si", "8i", 0.1573, 0.8313, 0.1311]], "relaxed_in": "r²SCAN", "starting_structure": "a calculated one from the Materials Cloud three-dimensional crystals database, as copied in the data set Massive Atomic Diversity", "slab": {"atoms": 52, "thickness_A": 11.1, "surface_cell": {"a": 7.67, "b": 7.67, "gamma": 90.0}}}, "values": {"mean_surface_energy_J_per_m2": 1.64, "work_function_eV": [3.07, 5.02], "mean_tensile_surface_stress_averaged_over_directions_N_per_m": 2.8, "outer_atoms_move_out_from_slab_middle_A": [{"Y": -0.36}, {"Si": -0.02}]}, "ground_state": {"method": "r²SCAN", "program": "dft", "energy_above_hull_meV_per_atom": 0, "magnetic_order": "none"}, "notes_on_the_results": {"notes": ["Another cut of this face gives 1.62 J/m².", "The remaining notes are on the crystal's structure and ground state.", "Learned potentials relaxed some other structures of this formula and put them higher, and DFT didn't calculate them, so one may still be lower."]}, "run_times": {"this_property": ["The learned potential PET-OMat, first guess at the structure, which DFT may not use (52 atoms): 11 s on 4 vCPUs (AMD EPYC).", "The learned potential PET-OMat, screening and relaxations of candidate slabs, 4 runs: from 1.7 min (at most 112 atoms, 1 face) to 8.7 min (at most 181 atoms, 5 faces) on 16 vCPUs (AMD EPYC), summing to 19 min.", "r²SCAN relaxation in a fixed cell, 6 runs (cell with vacuum): from 2.0 min (52 atoms, 25 k-points, 4 steps) to 9.3 min (104 atoms, 20 k-points, 5 steps) on 16 vCPUs, summing to 27 min.", "r²SCAN single point, 9 runs: from 49 s (52 atoms, 64 k-points, cell with vacuum) to 10 min (104 atoms, 40 k-points, cell with vacuum) on 16 vCPUs, summing to 45 min.", "Together these used 24 vCPU-hours.", "These runs were for 6 cuts of its faces together."]}}